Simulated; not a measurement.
{"formula": "KPd2Bi2", "space_group": "C2/m", "property": "electric field gradients and quadrupole couplings", "method": {"name": "r²SCAN+rVV10", "program": "our DFT code", "known_error": "In our tests on 74 crystals, 83 quadrupole couplings of various elements lay typically 10% from the measured ones, and within 25% four times in five, though small ones can be far off."}, "notes": ["The gradients are for atoms at rest. Vzz is the tensor's principal value of largest size. A coupling is the size of eQVzz/h, for the isotope's tabulated quadrupole moment Q (Stone, IAEA, INDC(NDS)-0833, 2021, and for Bi arXiv:2503.19488). The gradients are calculated with harder PAW data than usual, which can change the gradients at elements other than Bi by about a tenth.", "Spin–orbit coupling is left out, which can move the gradients at and beside Bi. In our tests it moved some heavy elements' by next to nothing, and Bi's in Bi₂Se₃ by over half.", "The gradient at Pd is what is left of large parts that cancel. In our repeats of gradients over 0.3 × 10²¹ V/m² that passed our other checks, our DFT code's and VASP's sizes differed by over a quarter at 3 of 36 sites of Pd and 12 of 55 of Pt."], "caution": "Some of these results are doubtful; see the notes after them.", "structure": {"cell": {"a": 11.919, "b": 4.756, "c": 5.005, "beta": 111.17}, "sites": [["K", "2a", 0, 0, 0], ["Pd", "4i", 0.2454, 0, 0.8274], ["Bi", "4i", 0.3517, 0, 0.4104]], "relaxed_in": "r²SCAN+rVV10", "starting_structure": "a guess, made by putting other elements into another crystal's structure, and relaxing or resizing it with learned potentials"}, "values": {"sites": {"K": {"Vzz_1e21_V_per_m2": -1.61, "asymmetry": 0.32, "isotope": "39K", "quadrupole_coupling_size_MHz": 2.35, "highest_NQR_line_MHz": 1.2}, "Pd": {"Vzz_1e21_V_per_m2": -4.8, "asymmetry": 0.98, "isotope": "105Pd", "quadrupole_coupling_size_MHz": 76.5, "highest_NQR_line_MHz": 20.3}, "Bi": {"Vzz_1e21_V_per_m2": 46.2, "asymmetry": 0.12, "Vzz_axis": "along a", "isotope": "209Bi", "quadrupole_coupling_size_MHz": 472, "highest_NQR_line_MHz": 78.6}}}, "ground_state": {"method": "r²SCAN+rVV10", "program": "our DFT code", "energy_above_hull_meV_per_atom": 19, "magnetic_order": "none"}, "notes_on_the_results": {"notes": ["By Löwdin's projections, Bi's p orbital along the axis of Vzz holds 1.01 electrons, and the two across it 1.21 each on average. These counts move charge from anions to cations, so they compare only between sites with like neighbours, and to about 0.03 electron. In our tests an imbalance of under 0.2 electron followed the gradient poorly.", "At K and Pd, a coarser mesh of k-points may change the gradient by up to a quarter, or by 0.04 × 10²¹ V/m² where it is small.", "Where the asymmetry is near 1, Vzz's sign and axis say little."]}, "run_times": {"this_property": ["Our DFT code, r²SCAN+rVV10 single point with electric field gradients, 2 runs (5 atoms, 800 eV cutoff): 21 s (1,620 k-points) and 32 s (3,024 k-points) on 16 vCPUs (AMD EPYC).", "Our DFT code, r²SCAN+rVV10 single point (5 atoms, 768 k-points): 6 s on 16 vCPUs (AMD EPYC).", "Together these used 16 vCPU-minutes."]}}